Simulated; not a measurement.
{"formula": "BaEu2ZnO5", "space_group": "Pnma", "property": "electric field gradients and quadrupole couplings", "method": {"name": "r²SCAN", "program": "dft", "known_error": "In our tests on 74 crystals, none a known magnet or with a U, 83 quadrupole couplings lay typically 10% from the measured ones, but small ones can be far off, and in four salts with nearly degenerate d orbitals Fe's Mössbauer splittings were mostly 1.6 to 3 times too large."}, "notes": ["The gradients are for atoms at rest. Vzz is the tensor's principal value of largest size. A coupling is the size of eQVzz/h, for the isotope's tabulated quadrupole moment Q (Stone, IAEA, INDC(NDS)-0833, 2021). A site's number counts its element's sites in the structure's order.", "Spin–orbit coupling is left out, which can move the gradients at and beside Eu. In our tests it moved some heavy elements' by next to nothing, and Bi's in Bi₂Se₃ by over half.", "The gradients are those of the magnetic state, whose order, uneven filling of the orbitals or slight distortion can give a site a gradient or an asymmetry that the structure's symmetry forbids. Where it makes a site's atoms differ, the largest is given. An NQR line leaves out the hyperfine field of that order, which would split it.", "The remaining notes are on the crystal's structure and ground state.", "r²SCAN puts Eu's filled 4f levels too high, which narrows the gap of a compound of divalent Eu or closes it, and its volume can be 5% too small. It also binds trivalent Eu too weakly, by about 0.6 eV for each Eu atom beyond its usual error, in our test against measurement.", "Beside the open 4f shell of trivalent Ce, Eu or Yb, the gap in r²SCAN usually opens at the 4f levels, and was 4 to 8 times too narrow in our tests on five oxides.", "r²SCAN can choose the wrong magnetic order, or give one to a crystal that really has none."], "caution": "Some of these results are doubtful; see the notes after them.", "structure": {"cell": {"a": 12.522, "b": 5.778, "c": 7.2}, "sites": [["Ba", "4c", 0.0998, 0.25, 0.073], ["Eu", "4c", 0.2092, 0.25, 0.6166], ["Eu", "4c", 0.4263, 0.25, 0.895], ["Zn", "4c", 0.3506, 0.25, 0.3052], ["O", "4c", 0.4017, 0.25, 0.5651], ["O", "8d", 0.0655, 0.5052, 0.6688], ["O", "8d", 0.2253, 0.004, 0.353]], "relaxed_in": "r²SCAN", "starting_structure": "a measured one from the Crystallography Open Database"}, "values": {"sites": {"Ba": {"Vzz_1e21_V_per_m2": 11.1, "asymmetry": 0.21, "isotope": "137Ba", "quadrupole_coupling_size_MHz": 63.3, "highest_NQR_line_MHz": 31.9}, "Eu1": {"Vzz_1e21_V_per_m2": null}, "Eu2": {"Vzz_1e21_V_per_m2": null}, "Zn": {"Vzz_1e21_V_per_m2": 4.11, "asymmetry": 0.16, "Vzz_axis": "at 34° to its shortest bond (to O)", "isotope": "67Zn", "quadrupole_coupling_size_MHz": 12.1, "highest_NQR_line_MHz": 3.62}, "O1": {"Vzz_1e21_V_per_m2": 3.06, "asymmetry": 0.67, "isotope": "17O", "quadrupole_coupling_size_MHz": 1.9, "highest_NQR_line_MHz": 0.529}, "O2": {"Vzz_1e21_V_per_m2": 3.17, "asymmetry": 0.39, "isotope": "17O", "quadrupole_coupling_size_MHz": 1.96, "highest_NQR_line_MHz": 0.572}, "O3": {"Vzz_1e21_V_per_m2": 2.44, "asymmetry": 0.57, "isotope": "17O", "quadrupole_coupling_size_MHz": 1.51, "highest_NQR_line_MHz": 0.429}}}, "ground_state": {"method": "r²SCAN", "program": "dft", "energy_above_hull_meV_per_atom": 1, "magnetic_order": "ferromagnetic"}, "notes_on_the_results": {"notes": ["In 10²¹ V/m², Vzz comes out as +4.77 (asymmetry 0.53) at Eu1 and −3.29 (asymmetry 0.63) at Eu2. That isn't given as a value, since the f shell isn't half full, and this calculation can't be relied on for which of its orbitals are filled.", "The remaining notes are on the crystal's structure and ground state.", "Its Eu has a moment of about 6 μB, which marks it as trivalent, or nearly so. The real trivalent ion has no moment in its ground state, since its orbital moment, which is left out here, cancels its spin. r²SCAN also puts its one empty majority-spin 4f level at or just above the Fermi level, which closes any real gap or makes it far too narrow."]}, "run_times": {"this_property": ["r²SCAN single point with electric field gradients (36 atoms, 96 k-points, spin-polarised): 3.1 min on 16 vCPUs (AMD EPYC)."]}}